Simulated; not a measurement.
{"formula": "Ni2PdTe4", "space_group": "Fd-3m", "property": "magnetic ground state among collinear orders", "method": {"name": "r²SCAN", "program": "dft", "known_error": "On metals of V to Ni other than oxides and halides in our tests, it told rightly whether a magnet has a net moment or is an antiferromagnet in 82 of 96, made strong magnets' net moments 14% too large on average, and gave moments to 13 of 22 that have no magnetic order. Its competing phases and elements may have used any of our builds. Put on one zero, their energies agreed within 0.13 meV per atom in nine of ten, but about one magnetic run in fifty ended in another state."}, "notes": ["The moments are spins alone, and a site's is that within a sphere whose radius is about 0.4 of its atom's shortest bond.", "The polarisation is averaged over about 0.1 eV.", "Moments that are too large can reverse the polarisation's sign, as they do in iron.", "The values leave out spin–orbit coupling.", "In our tests r²SCAN made most magnetic metals' net moments too large, a few by over half. A weak moment can be several times too large, and even a large one may not be real."], "caution": "Some of these results are doubtful; see the notes after them.", "structure": {"origin_choice": 2, "cell": {"a": 10.877}, "sites": [["Ni", "16c", 0, 0, 0], ["Pd", "8b", 0.375, 0.375, 0.375], ["Te", "32e", 0.237, 0.237, 0.237]], "relaxed_in": "r²SCAN", "starting_structure": "a calculated one from the Alexandria database"}, "values": {"magnetic_order": "ferromagnetic", "kind_of_order_is_decided_in_this_method": true, "net_moment_μB_per_formula_unit": 0.41, "magnetisation_T": 0.03, "site_moments_μB": {"Ni": 0.19}, "spin_polarisation_at_fermi_level_percent": 12, "list_of_orders": [{"order": "parallel spins", "energy_meV_per_magnetic_atom": 0}, {"order": "no moments", "energy_meV_per_magnetic_atom": 5.0}]}, "ground_state": {"method": "r²SCAN", "program": "dft", "energy_above_hull_meV_per_atom": 0}, "notes_on_the_results": {"notes": ["By their coarse meshes of k-points, the list's energies can be several meV off.", "DFT often gives a metal weak moments that the real one lacks, so this one's may not be real.", "This is the lowest state found from six collinear starts. The list's distances and energies, per Ni, are from rougher runs with fewer k-points, on the structure relaxed from parallel spins. With the full k-points, and relaxed only where that promised a gain, the best other state lies 4.4 meV per Ni higher.", "Its states at the Fermi level have no value with spin–orbit coupling, since the ground state and the further runs with it and without it don't all have the same net moment, which may or may not be the coupling's doing."]}}